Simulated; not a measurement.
{"formula": "VS4I", "space_group": "P-1", "property": "orbital make-up of the electronic states", "method": {"name": "r²SCAN+rVV10, with Löwdin's projections of the states", "program": "our DFT code", "known_error": "In our tests on 61 crystals, our DFT code and VASP agreed within 0.05 eV on a centre and 1 point on a share nine times in ten, but another choice of orbitals often changes a share by 10 to 60% of itself, and typically moves a centre by 0.1 eV, or by 0.3 for an early metal's d and 0.7 for a metal's p."}, "notes": ["Our DFT code projects the states on free atoms' orbitals, made orthogonal by Löwdin's method, and our own script averages over energy, so counts and shares are approximate.", "A shell's centre is the mean energy of the middle 80% of its filled states, over all its element's atoms, and its marks are the means around their 10% and 90% points. Its count includes its share of the bonds, so a formally empty shell has one too.", "Energies are from the Fermi level, and states are counted down to −17 eV. A shell may have gaps between its marks, so its centre is a mean and needn't be a level. Weight in a distant band can pull a mark far out, and the centre too.", "Densities of states are of both spins, and are converged to about 5%, except beside narrow peaks and in dips. Those at the Fermi level are averaged over about 0.1 eV, so beside a steep edge they take in its tail.", "The rest of the states lies in shells that aren't named, such as most elements' outer s, or in no orbital, as between the atoms. Most metals' empty p shells aren't projected on, so their neighbours' counts and shares take in part of that weight.", "These states are calculated without spin–orbit coupling, which would split I 5p.", "The remaining notes are on the crystal's structure and ground state.", "Without a U, r²SCAN+rVV10 can turn an insulating sulfide or selenide with moments into a metal, as r²SCAN did GaV₄S₈ in our tests, though most such metals had no gap in HSE06 either.", "r²SCAN+rVV10 can give a metal moments that are too large, or that the real one lacks, and can choose the wrong order."], "structure": {"cell": {"a": 6.062, "b": 6.87, "c": 7.608, "alpha": 96.54, "beta": 102.5, "gamma": 101.17}, "sites": [["V", "2i", 0.2505, 0.0007, 0.4994], ["S", "2i", 0.0186, 0.8484, 0.6861], ["S", "2i", 0.0839, 0.2817, 0.5816], ["S", "2i", 0.4193, 0.9548, 0.2398], ["S", "2i", 0.4757, 0.7676, 0.6027], ["I", "2i", 0.2514, 0.4774, 0.0223]], "relaxed_in": "r²SCAN+rVV10", "starting_structure": "a calculated one from the Open Quantum Materials Database"}, "values": {"filled_shells": {"V 3d": {"electrons_per_atom": 3.9, "centre_eV": -2.4, "lower_mark_eV": null, "upper_mark_eV": -0.4}, "S 3p": {"electrons_per_atom": 4.2, "centre_eV": -3.91, "lower_mark_eV": null, "upper_mark_eV": -1.3}, "I 5p": {"electrons_per_atom": 5.1, "centre_eV": -2.11, "lower_mark_eV": -4.7, "upper_mark_eV": -0.9}}, "states_at_the_fermi_level_per_eV_per_atom": 0.31, "mean_states_per_eV_per_atom_in_ranges_from_the_fermi_level": {"−1.5 to 0 eV": 0.6, "−0.3 to 0 eV": 0.26, "0 to 0.3 eV": 0.16, "0 to 1.5 eV": 0.085}, "shares_at_the_fermi_level_percent": {"V 3d": 69, "S 3p": 22, "I 5p": 8, "the rest": 2}, "states_at_the_fermi_level_per_eV_per_atom_of_its_element": {"V 3d": 1.29, "S 3p": 0.1, "I 5p": 0.15}}, "ground_state": {"method": "r²SCAN+rVV10", "program": "our DFT code", "energy_above_hull_meV_per_atom": 20, "magnetic_order": "antiferromagnetic"}, "notes_on_the_results": {"notes": ["Part of V 3d lies far down, among the s bands, which pull its lower mark down to −7.3 eV, so that isn't given as a value.", "Part of S 3p lies far down, among the s bands, which pull its lower mark down to −7.4 eV, so that isn't given as a value.", "Within 1.5 eV of the Fermi level the density of states, per eV and atom and averaged over about 0.1 eV, is highest (1.03) at the lower end of that range. Within 1.5 eV of the Fermi level it is lowest (0.039) at +0.75 eV."]}, "run_times": {"this_property": ["Our DFT code, r²SCAN+rVV10 single point with density of states, 2 runs (12 atoms, 1,080-point k-mesh for the density of states, spin-polarised): 6.2 min (640 k-points) and 8.7 min (180 k-points) on 16 vCPUs."]}}